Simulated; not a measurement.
{"formula": "Ca(HSeO3)2·H2O", "space_group": "P-1", "property": "electronic permittivity and Born charges", "method": {"name": "HSE06 perturbation theory, with the ions held, on the structure from r²SCAN", "program": "dft", "known_error": "In our tests of HSE06 on 19 crystals without moments, the electronic permittivity was typically 2% from the measured one, and at worst 35% too low, but no tested crystal was molecular or hydrogen-bonded."}, "notes": ["The indices and the reflectance, at normal incidence, hold well below the gap and above the vibrations, and the polarisability is by Clausius and Mossotti's relation. A single permittivity is a mean over directions, and the single index and the reflectance follow from the mean electronic permittivity. The principal indices are listed lowest first, and the birefringence is their spread.", "Tensors have x along a and y in the plane of a and b, and a Born tensor is that of the atom at its site's listed position, with a row for each direction of the field. An element's sites are numbered in the structure's order.", "The structure's stability wasn't tested in HSE06.", "The remaining notes are on the crystal's structure and ground state.", "The gap in r²SCAN is typically 20 to 30% too narrow, by our tests."], "structure": {"cell": {"a": 6.736, "b": 6.946, "c": 7.387, "alpha": 71.78, "beta": 89.44, "gamma": 88.43}, "sites": [["Ca", "2i", 0.1213, 0.2724, 0.4255], ["H", "2i", 0.0139, 0.0438, 0.1546], ["H", "2i", 0.2937, 0.7116, 0.0133], ["H", "2i", 0.3266, 0.9308, 0.8831], ["H", "2i", 0.4658, 0.7404, 0.763], ["Se", "2i", 0.1364, 0.3204, 0.9001], ["Se", "2i", 0.3438, 0.7529, 0.4617], ["O", "2i", 0.0938, 0.579, 0.1493], ["O", "2i", 0.1076, 0.1573, 0.1414], ["O", "2i", 0.1442, 0.1429, 0.7859], ["O", "2i", 0.1904, 0.9155, 0.5214], ["O", "2i", 0.2079, 0.5442, 0.543], ["O", "2i", 0.3953, 0.7989, 0.9346], ["O", "2i", 0.4731, 0.2894, 0.3549]], "relaxed_in": "r²SCAN", "starting_structure": "a calculated one from the Materials Project"}, "values": {"electronic_permittivity": 2.74, "refractive_index": 1.65, "principal_refractive_indices": [1.627, 1.641, 1.695], "birefringence": 0.068, "reflectance_below_the_gap": 0.061, "electronic_polarisability_Å3_per_formula_unit": 14.4, "electronic_permittivity_tensor": [[2.66, -0.04, -0.01], [-0.04, 2.86, -0.03], [-0.01, -0.03, 2.69]], "born_charges_e": [{"site": "Ca", "mean": 2.59, "tensor": [[2.55, -0.07, 0.08], [0, 2.68, 0.03], [0.12, 0.05, 2.53]]}, {"site": "H1", "mean": 0.7, "tensor": [[0.65, 0.39, -0.11], [0.74, 1.23, -0.22], [-0.29, -0.35, 0.23]]}, {"site": "H2", "mean": 0.58, "tensor": [[0.8, 0.29, -0.38], [0.16, 0.37, -0.08], [-0.28, -0.17, 0.57]]}, {"site": "H3", "mean": 0.56, "tensor": [[0.48, -0.26, 0.12], [-0.31, 0.85, -0.22], [0.04, -0.08, 0.35]]}, {"site": "H4", "mean": 0.8, "tensor": [[0.29, -0.07, -0.21], [-0.24, 0.72, 0.63], [-0.5, 0.66, 1.4]]}, {"site": "Se1", "mean": 2.72, "tensor": [[2.0, -0.52, -0.25], [-0.54, 2.93, -0.26], [-0.18, -0.11, 3.24]]}, {"site": "Se2", "mean": 2.45, "tensor": [[2.7, 0.2, 0.51], [0.16, 2.84, 0.05], [0.49, -0.18, 1.8]]}, {"site": "O1", "mean": -1.54, "tensor": [[-1.86, 0.19, -0.04], [0.73, -1.45, 0.2], [-0.13, 0.12, -1.33]]}, {"site": "O2", "mean": -1.48, "tensor": [[-0.87, -0.2, 0.01], [-0.49, -1.56, 0.35], [0.48, 0.6, -2.0]]}, {"site": "O3", "mean": -1.63, "tensor": [[-1.01, 0.22, 0.22], [-0.29, -2.42, -0.21], [0.05, -0.35, -1.47]]}, {"site": "O4", "mean": -1.48, "tensor": [[-1.49, 0.39, 0.22], [0.65, -2.03, -0.28], [-0.15, 0.26, -0.93]]}, {"site": "O5", "mean": -1.61, "tensor": [[-1.49, -0.48, 0.42], [-0.78, -2.02, 0.62], [0.15, 0.13, -1.32]]}, {"site": "O6", "mean": -1.15, "tensor": [[-1.03, 0.02, 0.18], [0.16, -1.12, -0.13], [0.28, -0.18, -1.31]]}, {"site": "O7", "mean": -1.51, "tensor": [[-1.73, -0.1, -0.77], [0.05, -1.02, -0.48], [-0.09, -0.4, -1.77]]}]}, "ground_state": {"method": "r²SCAN", "program": "dft", "energy_above_hull_meV_per_atom": 0, "magnetic_order": "none"}, "run_times": {"this_property": ["HSE06 single point (28 atoms, 12 k-points): 21 s on 16 vCPUs (Intel Xeon).", "HSE06 DFPT permittivity and Born charges with their ground state (28 atoms, 12 k-points, further k-points of its own for the field's response): 2.4 min on 16 vCPUs (Intel Xeon).", "Together these used 44 vCPU-minutes."]}}